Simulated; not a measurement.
{"formula": "NaYb(CO3)F2", "space_group": "Pnma", "property": "relaxed structure and formation energy", "method": {"name": "r²SCAN", "program": "our DFT code", "known_error": "On oxides and halides in our tests, it missed measured formation enthalpies by 0.07 eV per atom and volumes by 1% on average. Its competing phases and elements may have used any of our builds. Put on one zero, their energies agreed within 0.13 meV per atom in nine of ten, but about one magnetic run in fifty ended in another state."}, "notes": ["A learned potential took the relaxation's first steps, and DFT finished it. No distortion of lower symmetry was looked for, except any that an order of spins or orbitals brings, so the crystal may be unstable against one.", "The values with spin–orbit coupling rest on a further run, with no atom moved and the spins started along c. All the others leave it out. In our tests on six compounds, our DFT code and VASP differed by 0.01 eV per atom on average in the coupling's effect on the formation energy.", "The hull is built from a list of measured and predicted phases of these elements, in the same method. Most of those were relaxed by a learned potential and then loosely by DFT, which in a few left the potential's cell as it was.", "A label such as O1 counts that element's sites, in the structure's order.", "The formation energy is relative to bcc Na, fcc Yb, graphite, O₂ molecules and F₂ molecules.", "Our list of phases has no other structure of this formula, so none was compared.", "r²SCAN binds trivalent Yb too weakly, by about 0.6 eV for each Yb atom beyond its usual error, and divalent YbCl₂ by 0.4, in our tests against measurement. It also puts Yb's filled 4f levels too high, which narrows the gap of a compound of divalent Yb or closes it.", "Beside the open 4f shell of trivalent Ce, Eu or Yb, the gap in r²SCAN usually opens at the 4f levels, and was 4 to 8 times too narrow in our tests on five oxides.", "With spin–orbit coupling a gap in r²SCAN is usually too narrow, so it needn't be nearer the real one than the gap without.", "r²SCAN can choose the wrong magnetic order, or give one to a crystal that really has none."], "caution": "Some of these results are doubtful; see the notes after them.", "values": {"formation_energy_eV_per_atom": -2.787, "energy_above_hull_meV_per_atom": 0, "cohesive_energy_eV_per_atom": 5.41, "band_gap_eV": 0.97, "gap_is_direct": false, "least_direct_gap_eV": 1.01, "density_g_per_cm3": 5.0, "volume_Å3_per_atom": 12.21, "magnetic_order": "ferromagnetic", "kind_of_order_is_decided_in_this_method": false, "net_moment_μB_per_formula_unit": 1.0, "formation_energy_with_spin_orbit_eV_per_atom": -2.802, "band_gap_with_spin_orbit_eV": 0.81, "dimensions_of_bonding": 3, "is_polar": false, "nearest_neighbours_Å": {"C–O": 1.26, "Yb–F": 2.19, "Na–F": 2.32}, "neighbours": {"Na": "4 F (2 at 2.32 and 2 at 2.36 Å) and 3 O (1 at 2.33, 1 at 2.39 and 1 at 2.59 Å)", "Yb": "4 F (2 at 2.19 and 2 at 2.32 Å) and 4 O at 2.22 to 2.43 Å [YbF₄O₄ triangular dodecahedron]", "C": "3 O (1 at 1.26, 1 at 1.29 and 1 at 1.30 Å)", "O1": "1 C at 1.26 Å, 1 Yb at 2.22 Å and 1 Na at 2.39 Å", "O2": "1 C at 1.29 Å, 1 Yb at 2.31 Å and 2 Na at 2.33 and 2.59 Å", "O3": "1 C at 1.30 Å and 2 Yb at 2.34 and 2.43 Å", "F": "2 Yb at 2.19 and 2.32 Å and 2 Na at 2.32 and 2.36 Å"}, "shortest_distances_of_other_pairs_Å": {"Na–C": 2.85, "Na–Na": 3.17, "Na–Yb": 3.41, "Yb–Yb": 3.71}, "lowest_mixture_of_other_formulas": [{"formula": "NaYb(CO3)2", "space_group": "R-3", "share_of_atoms": 0.625, "formation_energy_eV_per_atom": -2.166, "structure_is_from": "our own calculations"}, {"formula": "NaYbF4", "space_group": "I4_1/amd", "share_of_atoms": 0.375, "formation_energy_eV_per_atom": -3.779, "structure_is_from": "the Materials Project"}], "energy_above_that_mixture_meV_per_atom": -16}, "measured": ["Measured at 298 K: a = 6.243 Å, b = 6.892 Å and c = 9.127 Å (Ali et al., Acta Crystallographica E, 2006; COD 2209179). The relaxed volume is 0.5% smaller. In the measured cell, the relaxed fractional coordinates put every atom within 0.03 Å of its measured place.", "Measured: volume 12.27 Å³/atom (298 K, diffraction)."], "structure": {"cell": {"a": 6.236, "b": 6.88, "c": 9.108}, "sites": [["Na", "4c", 0.1691, 0.25, 0.2176], ["Yb", "4c", 0.0121, 0.25, 0.5757], ["C", "4c", 0.4574, 0.25, 0.5603], ["O", "4c", 0.1586, 0.25, 0.9553], ["O", "4c", 0.3325, 0.25, 0.4481], ["O", "4c", 0.3649, 0.25, 0.6877], ["F", "8d", 0.0441, 0.5593, 0.6307]], "relaxed_in": "r²SCAN", "before_relaxation": {"source": "a measured one from the Crystallography Open Database", "space_group": "Pnma", "cell": {"a": 6.243, "b": 6.892, "c": 9.127}, "sites": [["Na", "4c", 0.1691, 0.25, 0.2173], ["Yb", "4c", 0.012, 0.25, 0.5778], ["C", "4c", 0.4582, 0.25, 0.5622], ["O", "4c", 0.1586, 0.25, 0.9549], ["O", "4c", 0.3346, 0.25, 0.4501], ["O", "4c", 0.3673, 0.25, 0.6888], ["F", "8d", 0.0432, 0.5593, 0.629]]}}, "notes_on_the_results": {"notes": ["The lowest orders that were compared lie within 1 meV per magnetic atom of each other, so in this method the crystal would order only below about 10 K, if at all, unless other pairs of spins couple more strongly.", "Through its 3 O and 4 F, Na shares faces with 2 Na and 2 Yb, an edge with 1 C, and corners with 5 Yb and 1 C. Through its 4 O and 4 F, Yb shares faces with 2 Na, edges with 2 Yb and 1 C, and corners with 5 Na, 2 Yb and 2 C. Through its 3 O, C shares edges with 1 Na and 1 Yb, and corners with 1 Na and 2 Yb.", "The relaxed crystal is itself among the listed phases, one from the Materials Project, and the Materials Project or the COD lists a sample in its space group.", "The magnetic order is undecided, since the lowest states are too close to rank with confidence.", "The band gap is indirect, from Γ to the zone-boundary point k = (0.5, 0, 0). Both edges of the gap belong to the minority spin. The least direct gap within one spin lies at a point near k = (0.17, 0, 0). Here k is in the reciprocal axes of the conventional cell.", "Its band edges weren't searched for again with spin–orbit coupling, so its gap with that may be too wide."]}, "run_times": {"relaxation_and_ground_state": ["The learned potential PET-MAD, first guess at the structure, which DFT may not use (32 atoms): 14 s on 4 vCPUs (AMD EPYC).", "Our DFT code, r²SCAN single point, 3 runs (32 atoms): from 20 s (36 k-points, light settings) to 42 s (32 k-points, spin-polarised, light settings) on 4 vCPUs (AMD EPYC), summing to 1.7 min.", "Our DFT code, r²SCAN single point, 17 runs (spin-polarised): from 15 s (32 atoms, 36 k-points, light settings) to 81 s (64 atoms, 48 k-points) on 16 vCPUs (AMD EPYC), summing to 8.5 min.", "Our DFT code, r²SCAN relaxation (32 atoms, 48 k-points, spin-polarised, 7 steps): 40 s on 16 vCPUs (AMD EPYC).", "Our DFT code, r²SCAN single point with band energies, 3 runs (32 atoms, spin-polarised): from 24 s (36 k-points, bands at 17 k-points) to 50 s (96 k-points, bands at 67 k-points) on 16 vCPUs (AMD EPYC), summing to 1.7 min.", "Our DFT code, r²SCAN+SOC single point with band energies (32 atoms, 36 k-points, bands at 17 k-points): 61 s on 16 vCPUs (AMD EPYC).", "Together these used 3.3 vCPU-hours."]}}